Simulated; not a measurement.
{"formula": "Na4CoAuO5", "space_group": "Cmcm", "property": "magnetic ordering temperature, exchange couplings and magnons", "method": {"name": "r²SCAN+U (U = 2.3 eV on Co) fit to collinear orders' energies, with a classical Monte Carlo", "program": "The DFT code and UppASD 6.0.2", "known_error": "On oxides and fluorides with a U it was mostly too low, and came within a quarter of the measured ordering temperature for 7 of 9 in our first test but only 1 of 11 in a second, where it gave 0.1 to 2 times the measured one, and it was far too high for a ferromagnetic iodide."}, "notes": ["These values belong to the calculated collinear order, which may well not be the real one, and another order would have others.", "The couplings are from the energies of collinear orders, with the relaxed crystal held. 14 runs were made, in cells of up to 44 atoms. The k-meshes have 16 to 32 points.", "The model leaves out anisotropy, which can hold a collinear order against a small gain.", "The Curie–Weiss temperature is much rougher than an ordering temperature, and can have the wrong sign where couplings compete.", "A coupling's neighbours are the number of such pairs that an atom of its first site has, on average.", "With the same couplings, quantum spins S would have mean-field and Curie–Weiss temperatures (S + 1)/S times as large as these classical ones.", "With a U the couplings and magnons may still be too strong. Classical spins order too low, which can hide that in the temperature.", "The values leave out spin–orbit coupling.", "The remaining notes are on the crystal's structure and ground state.", "In our tests on oxides, the gap in r²SCAN with a U missed measured ones by 0.5 eV on average, and was about as often too wide as too narrow.", "r²SCAN+U can choose the wrong magnetic order, or give one to a crystal that really has none."], "caution": "Some of these results are doubtful; see the notes after them.", "structure": {"cell": {"a": 9.44, "b": 5.772, "c": 10.445}, "sites": [["Na", "8e", 0.3298, 0, 0], ["Na", "8g", 0.1857, 0.1741, 0.25], ["Co", "4c", 0, 0.7287, 0.25], ["Au", "4a", 0, 0, 0], ["O", "4c", 0, 0.4256, 0.25], ["O", "16h", 0.1399, 0.1529, 0.6169]], "relaxed_in": "r²SCAN+U (U = 2.3 eV on Co)", "starting_structure": "a measured one from the Crystallography Open Database"}, "values": {"neel_temperature_K": null, "mean_field_temperature_K": null, "curie_weiss_temperature_K": -14, "model_keeps_the_order": false, "magnon_bandwidth_meV": null, "mean_spins_with_what_they_induce_μB": {"Co": 4.0}, "chief_couplings": [{"pair": "Co–Co", "distance_Å": 5.53, "neighbours": 4, "spins": "parallel", "J_meV": -0.24}, {"pair": "Co–Co", "distance_Å": 5.77, "neighbours": 2, "spins": "parallel", "J_meV": 0.38}, {"pair": "Co–Co", "distance_Å": 5.85, "neighbours": 2, "spins": "opposed", "J_meV": 0.02}, {"pair": "Co–Co", "distance_Å": 6.09, "neighbours": 2, "spins": "opposed", "J_meV": -1.23}, {"pair": "Co–Co", "distance_Å": 7.04, "neighbours": 4, "spins": "opposed", "J_meV": -0.23}]}, "ground_state": {"method": "r²SCAN+U", "program": "dft", "energy_above_hull_meV_per_atom": 12, "magnetic_order": "antiferromagnetic"}, "notes_on_the_results": {"notes": ["They are fitted to E = −Σ J e·e over pairs of unit vectors, so a positive J favours parallel spins. There are 5 couplings, out to 7.0 Å, which take in those of longer bonds. The fit misses the energies by 0.01 meV per spin, where those energies span 3.4 meV per spin.", "All of one atom's couplings add up to: Co +3.12 meV. In such a sum each counts as positive where it favours this order. In the model, parallel spins lie 3.3 meV per spin above this order, with the structure held.", "Cooled in UppASD, the model ends in another collinear order, 0.06 meV per spin below this order. That gain is 3.9% of the cooled state's energy. In that state the Co–Co pairs at 5.53 Å that are parallel in this order have a mean cosine of −1.00, and the Co–Co pairs at 7.04 Å that are opposed in this order have a mean cosine of +1.00.", "In a classical Monte Carlo (UppASD) the cooled state orders at 6.0 K, against 13 K in mean field. Since that state isn't the collinear order that was calculated, neither of its temperatures is given as a value."]}, "run_times": {"this_property": ["r²SCAN+U single point, 2 runs (22 atoms, 32 k-points, spin-polarised): 23 to 28 s each on 4 vCPUs (AMD EPYC).", "r²SCAN+U single point, 12 runs (44 atoms, 16 k-points, spin-polarised): 13 to 26 s each on 16 vCPUs (AMD EPYC), summing to 3.9 min.", "UppASD, classical Heisenberg Monte Carlo temperature scan with the model's ground state (2 spins and 14 couplings per cell, supercells of some thousands of spins): 18 s on 16 vCPUs (Intel Xeon).", "Together these used 70 vCPU-minutes."]}}